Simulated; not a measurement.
{"formula": "MnZrBr6", "space_group": "P-31c", "property": "relaxed structure and formation energy", "method": {"name": "r²SCAN+U+rVV10 (U = 1.7 eV on Mn)", "program": "dft", "known_error": "On oxides and halides with a U in our tests, it missed measured formation enthalpies by 0.03 eV per atom and volumes by 2% on average. Its competing phases and elements may have used any of our builds. Put on one zero, their energies agreed within 0.13 meV per atom in nine of ten, but about one magnetic run in fifty ended in another state."}, "notes": ["A learned potential took the relaxation's first steps, and DFT finished it. No distortion of lower symmetry was looked for, except any that an order of spins or orbitals brings, so the crystal may be unstable against one.", "The hull is built from a list of measured and predicted phases of these elements, in the same method. Most of those were relaxed by a learned potential and then loosely by DFT, which in a few left the potential's cell as it was.", "The energies of the metals with a U, and of O₂, F₂ and Cl₂, each have a shift that is fitted to measured formation enthalpies.", "Through its 6 Br, Mn shares edges with 3 Zr. Through its 6 Br, Zr shares edges with 3 Mn.", "Our list of phases has no other structure of this formula, so none was compared.", "In our tests on five chlorides and bromides, the gap in r²SCAN with a U was up to 1.5 eV too narrow.", "r²SCAN+U+rVV10 can choose the wrong magnetic order, or give one to a crystal that really has none."], "structure": {"cell": {"a": 6.669, "c": 12.454}, "sites": [["Mn", "2a", 0, 0, 0.25], ["Zr", "2c", "1/3", "2/3", 0.25], ["Br", "12i", 0.0175, 0.3394, 0.1272]], "relaxed_in": "r²SCAN+U+rVV10 (U = 1.7 eV on Mn)", "before_relaxation": {"source": "a calculated one, made by putting other elements into a structure from the Materials Project or the Crystallography Open Database and relaxing it with the learned potential PET-OMat", "space_group": "P-31c", "cell": {"a": 6.83, "c": 14.319}, "sites": [["Mn", "2a", 0, 0, 0.25], ["Zr", "2c", "1/3", "2/3", 0.25], ["Br", "12i", 0.0315, 0.3383, 0.1423]]}}, "values": {"formation_energy_eV_per_atom": -1.467, "energy_above_hull_meV_per_atom": 0, "band_gap_eV": 2.65, "gap_is_direct": false, "least_direct_gap_eV": 2.67, "density_g_per_cm3": 4.33, "volume_Å3_per_atom": 29.98, "magnetic_order": "antiferromagnetic", "kind_of_order_is_decided_in_this_method": true, "net_moment_μB_per_formula_unit": 0.0, "dimensions_of_bonding": 2, "is_polar": false, "nearest_neighbours_Å": {"Zr–Br": 2.64, "Mn–Br": 2.69}, "neighbours": {"Mn": "6 Br at 2.69 Å [MnBr₆ octahedron, angles 86 to 92°]", "Zr": "6 Br at 2.64 Å [ZrBr₆ octahedron]", "Br": "1 Zr at 2.64 Å and 1 Mn at 2.69 Å (Zr–Br–Mn 93°)"}, "shortest_distances_of_other_pairs_Å": {"Mn–Zr": 3.85}, "lowest_mixture_of_other_formulas": [{"formula": "ZrBr4", "space_group": "P2/c", "share_of_atoms": 0.625, "formation_energy_eV_per_atom": -1.582, "structure_is_by_analogy": true}, {"formula": "MnBr2", "space_group": "P-3m1", "share_of_atoms": 0.375, "formation_energy_eV_per_atom": -1.259, "structure_is_from": "the Materials Project"}], "energy_above_that_mixture_meV_per_atom": -6}, "notes_on_the_results": {"notes": ["The lowest orders that were compared lie within 1 meV per magnetic atom of each other, so in this method the crystal would order only below about 10 K, if at all, unless other pairs of spins couple more strongly.", "The strongest bonds, judged by their lengths, form layers, and the shortest contact between those is Br–Br at 3.86 Å.", "The formation energy is relative to Mn's fitted energy, ω-Zr (not its usual form) and solid Br₂.", "The relaxed crystal is itself among the listed phases, one from our own calculations.", "Occupations of the d shells' natural orbitals, out of 1 for each spin, with U = 1.7 eV on Mn: Mn, majority 1.00 × 5 and minority 0.10 × 2, 0.02 × 3.", "The band gap is indirect, from a point near k = (0.15, 0.15, 0.18) to M. The least direct gap lies at Γ. Here k is in the reciprocal axes of the conventional cell."]}, "run_times": {"relaxation_and_ground_state": ["r²SCAN+U+rVV10 single point (16 atoms, 32 k-points, spin-polarised): 8 s on 16 vCPUs (AMD EPYC).", "r²SCAN+U+rVV10 single point, 12 runs (spin-polarised, light settings): from 9 s (16 atoms, 18 k-points) to 92 s (32 atoms, 24 k-points) on 4 vCPUs, summing to 8.1 min.", "r²SCAN+U+rVV10 single point (32 atoms, 16 k-points, spin-polarised, light settings): 3 s on one H100 GPU.", "r²SCAN+U+rVV10 relaxation, 3 runs (16 atoms, spin-polarised): from 9 s (32 k-points, 7 steps) to 22 s (108 k-points, 2 steps) on 16 vCPUs (AMD EPYC), summing to 42 s.", "r²SCAN+U+rVV10 relaxation (16 atoms, 108 k-points, spin-polarised, 2 steps): 3 s on one H100 GPU.", "r²SCAN+U+rVV10 single point with band energies, 2 runs (16 atoms, 108 k-points, spin-polarised): 12 s (bands at 25 k-points) and 20 s (bands at 22 k-points) on 16 vCPUs (AMD EPYC).", "Together these used 54 vCPU-minutes and 6 s of an H100."]}}